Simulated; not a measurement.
{"formula": "K2Dy4Cu4S9", "space_group": "C2/m", "property": "effective masses", "method": {"name": "r²SCAN without spin–orbit coupling or phonons, as the bare bands' conductivity masses, averaged over each edge's carriers at 300 K", "program": "Our DFT code and BoltzTraP2 26.3.1"}, "notes": ["A carrier's mass is the harmonic mean over directions.", "The distance to the next band is the least at one k-point, among the states within 0.1 eV of the edge.", "Real 4f levels, which are left out, can lie within the gap, and then take the place of a band edge.", "Values are capped at 50 mₑ. A heavier mass is only rough, and the interpolation's noise can make it far too light.", "Coordinates of k are in the reciprocal axes of the conventional cell.", "The remaining notes are on the crystal's structure and ground state.", "Dy is calculated as trivalent, with its 4f electrons held in the core, so their moment and levels are left out. Its PAW file is pslibrary's, regenerated with an added f projector that was set by agreement with VASP.", "r²SCAN puts Cu's and Ag's filled d levels too high, so such a compound's gap is typically 0.6 to 1.1 eV too narrow, and can close."], "caution": "Some of these results are doubtful; see the notes after them.", "values": {"electron_mass_mₑ": 0.68, "electron_masses_by_direction_mₑ": {"along b": 0.3, "along a": 1.0, "normal to the ab plane": "over 50"}, "electron_density_of_states_mass_mₑ": 1.2, "effective_density_of_conduction_states_at_300_K_per_cm3": 3.4e+19, "conduction_bottom_at": "zone-boundary point k = (1, 0, 0)", "distance_to_the_next_conduction_band_eV": 0.7, "hole_mass_mₑ": 1.1, "hole_masses_by_direction_mₑ": {"along b": 0.53, "at 2° from [10−1]": 2.0, "at 7° from [101]": 2.7}, "hole_density_of_states_mass_mₑ": 1.3, "effective_density_of_valence_states_at_300_K_per_cm3": 3.7e+19, "valence_top_at": "Γ", "distance_to_the_next_valence_band_eV": 0.01}, "structure": {"cell": {"a": 13.679, "b": 3.932, "c": 15.844, "beta": 109.64}, "sites": [["K", "4i", 0.0283, 0, 0.7688], ["Dy", "4i", 0.2339, 0, 0.6047], ["Dy", "4i", 0.3452, 0, 0.9458], ["Cu", "4i", 0.246, 0, 0.2285], ["Cu", "4i", 0.4312, 0, 0.5389], ["S", "2a", 0, 0, 0], ["S", "4i", 0.1366, 0, 0.4248], ["S", "4i", 0.3003, 0, 0.1038], ["S", "4i", 0.349, 0, 0.7785], ["S", "4i", 0.3906, 0, 0.3733]], "relaxed_in": "r²SCAN", "starting_structure": "a measured one from the Crystallography Open Database"}, "ground_state": {"method": "r²SCAN", "program": "our DFT code", "energy_above_hull_meV_per_atom": 2, "magnetic_order_without_4f_moments": "none"}, "notes_on_the_results": {"notes": ["Electrons, whose edge lies at the zone-boundary point k = (1, 0, 0): 0.30 mₑ along b, 1.00 along a and 98 normal to the ab plane, with a harmonic mean of 0.68. Their density-of-states mass, with all bands and valleys, is 1.21 mₑ. At the edge's own wavevector, the next band lies 0.79 eV higher. Among the states within 0.1 eV of the edge, that vertical distance falls to about 0.70 eV.", "The gap of these bands, 1.04 eV, is well under HSE06's, 1.78, so a light band's mass is probably too light."], "on_the_method": {"known_error": "These bands' gap is far from HSE06's, which our tests don't cover, and a light band's mass can then be off by a factor of two or more."}}, "run_times": {"this_property": ["Our DFT code, r²SCAN single point with band energies, 6 runs (19 atoms, 36 k-points): from 10 s (bands at 43 k-points) to 30 s (bands at 320 k-points) on 16 vCPUs (AMD EPYC), summing to 2.2 min.", "BoltzTraP2, band interpolation and Boltzmann transport (19 atoms, 8 bands, 520 irreducible k-points): 31 s on 4 vCPUs (AMD EPYC).", "Together these used 38 vCPU-minutes."]}}